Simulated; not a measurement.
{"formula": "YTiCo2", "space_group": "P4/mmm", "property": "altermagnetism and spin splitting", "method": {"name": "r²SCAN", "program": "dft", "known_error": "Its classing of a given order agreed with a second analysis for all 137 antiferromagnets in our tests, so it is as sure as the calculated order and structure."}, "notes": ["In the calculated order, spins are opposed in all of the Co–Co pairs at 2.69 Å and in none at 3.12 Å. The real crystal's pattern can be another.", "The remaining notes are on the crystal's structure and ground state.", "r²SCAN puts the magnetic metals Cr, Fe and Co too low in energy beside many of their compounds, so one that has been made can seem unstable, most of all where that element is among its competing phases.", "r²SCAN can give a metal moments that are too large, or that the real one lacks, and can choose the wrong order."], "values": {"is_altermagnet": false, "largest_spin_moment_within_a_sphere_μB": 1.38}, "structure": {"cell": {"a": 3.119, "c": 6.6}, "sites": [["Y", "1a", 0, 0, 0], ["Ti", "1b", 0, 0, 0.5], ["Co", "2h", 0.5, 0.5, 0.2959]], "relaxed_in": "r²SCAN", "starting_structure": "a calculated one from the Alexandria database"}, "ground_state": {"method": "r²SCAN", "program": "dft", "energy_above_hull_meV_per_atom": 64, "magnetic_order": "antiferromagnetic"}, "notes_on_the_results": {"notes": ["It isn't an altermagnet, since a translation takes one spin's atoms to the other's, which makes the two spins' bands the same at every k-point. None of the orders that were searched is one."]}}